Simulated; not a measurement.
{"formula": "SiHTe", "space_group": "C2/m", "property": "effective masses", "method": {"name": "r²SCAN+rVV10 without spin–orbit coupling or phonons, as the bare bands' conductivity masses, averaged over each edge's carriers at 300 K", "program": "The DFT code and BoltzTraP2 26.3.1", "known_error": "In our tests against HSE06 with spin–orbit coupling, r²SCAN's mean masses were 8% off for the electrons of 12 semiconductors and 13% off for the holes of nine, which were mostly too light."}, "notes": ["A carrier's mass is the harmonic mean over directions.", "The distance to the next band is the least at one k-point, among the states within 0.1 eV of the edge.", "Spin–orbit coupling on its heavy atoms can change the masses markedly.", "Coordinates of k are in the reciprocal axes of the conventional cell.", "The remaining notes are on the crystal's structure and ground state.", "The gap in r²SCAN+rVV10 is typically 20 to 30% too narrow, by our tests."], "structure": {"cell": {"a": 12.004, "b": 3.819, "c": 9.062, "beta": 128.4}, "sites": [["Si", "4i", 0.0448, 0, 0.4179], ["H", "4i", 0.2032, 0, 0.5506], ["Te", "4i", 0.4429, 0, 0.1871]], "relaxed_in": "r²SCAN+rVV10", "starting_structure": "a calculated one from the Alexandria database"}, "values": {"electron_mass_mₑ": 0.48, "electron_masses_by_direction_mₑ": {"along b": 0.27, "at 3° from c": 0.54, "at 3° from the normal to the bc plane": 1.5}, "electron_density_of_states_mass_mₑ": 1.1, "effective_density_of_conduction_states_at_300_K_per_cm3": 2.8e+19, "conduction_bottom_at": "zone-boundary point k = (0.5, 0.5, −0.5)", "distance_to_the_next_conduction_band_eV": 0.21, "hole_mass_mₑ": 0.91, "hole_masses_by_direction_mₑ": {"at 2° from c": 0.54, "at 2° from the normal to the bc plane": 1.0, "along b": 2.1}, "hole_density_of_states_mass_mₑ": 1.8, "effective_density_of_valence_states_at_300_K_per_cm3": 5.8e+19, "valence_top_at": "near k = (0, 0.18, 0.5)", "distance_to_the_next_valence_band_eV": 0.48}, "ground_state": {"method": "r²SCAN+rVV10", "program": "dft", "energy_above_hull_meV_per_atom": 54, "magnetic_order": "none"}, "run_times": {"this_property": ["r²SCAN+rVV10 single point with band energies, 2 runs (6 atoms, 60 k-points): 7 s (bands at 1 k-point) and 10 s (bands at 104 k-points) on 4 vCPUs (Intel Xeon).", "r²SCAN+rVV10 single point with band energies, 4 runs (6 atoms, 60 k-points): from 5 s (bands at 252 k-points) to 8 s (bands at 320 k-points) on 16 vCPUs (Intel Xeon), summing to 28 s.", "BoltzTraP2, band interpolation and Boltzmann transport (6 atoms, 3 bands, 589 irreducible k-points): 5 s on 4 vCPUs (AMD EPYC).", "Together these used 8.9 vCPU-minutes."]}}